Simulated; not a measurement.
{"material": "amorphous Hf₀.₈Mg₀.₂O₁.₈ on Si", "family": "amorphous insulators on silicon, germanium and other cubic channels", "design": {"channel": "Si", "host": "Hf", "guest": "Mg", "share": 0.2, "nitrogen": 0}, "what": "one cell of amorphous Hf₀.₈Mg₀.₂O₁.₈", "formula": "Hf28Mg7O63", "method": "Quenched from the melt with the learned potential PET-MAD, which also gave the vibrations, and relaxed with its cell in r²SCAN (our DFT code). The gap with vibrations is from one snapshot, so its difference from the gap at rest is noisy. A gap is at Γ. It passes over one filled level for every 20 anions, and up to as many empty ones that are spread over fewer than ten atoms. The optical permittivity is from r²SCAN in VASP.", "check_against_measurements": {"summary": "This method failed its check, against internal photoemission from one group on 12 channels and photoemission from seven groups on silicon. Between channels, a change in the insulator's conduction edge over the channel's valence edge was 0.68 eV off (root mean square), where 0.5 was allowed and predicting no change gives 0.70. A change of insulator was 0.69 eV off for electrons, against 0.64, and 0.87 for holes, against 0.92. Without silica, both were about twice as far off as predicting no change. Against internal photoemission, the conduction edges of insulators other than silica lay 0.5 eV too low on silicon, on average, and 0.5 eV too high on germanium. Barriers for holes were 0.7 eV too high on average, and Al₂O₃'s and HfO₂'s on silicon 0.9 to 2.3 eV too high. Nine of the alloy channels weren't compared, SiGe among them. The channel's gap, which the barrier for electrons subtracts, is unchecked, as are the density, the permittivity and the bonds.", "properties": {}}, "caveats": ["By our own rule, a cell is partly crystallised if its cations' strongest Bragg peak is over half a perfect crystal's. Glassy ones have 0.15 to 0.4 of it, and some lie between.", "The hybrid's gaps of these glasses can miss those of real films by about 2 eV either way. Silica's is 9.9 eV against a measured 8.9 (Afanas'ev and Stesmans, 2000)."], "quench_ps": 13.8, "partly_crystallised": false, "density_g_cm3": 8.214, "optical_permittivity_zz": 3.927, "gap_ev": {"r2scan": 4.591, "hse06": 5.653, "dielectric_dependent_pbe0": 6.445, "dielectric_dependent_pbe0_with_vibrations": 6.395}, "cations": {"Hf": {"anions_around": 6.25, "median_bond_angstrom": 2.099}, "Mg": {"anions_around": 5.143, "median_bond_angstrom": 2.059}}, "largest_force_left_ev_angstrom": 0.037, "structure_from_learned_potential": {"lattice_angstrom": [[10.826, 0.0, 0.0], [0.0, 10.826, 0.0], [0.0, 0.0, 10.826]], "sites_fractional": [["O", 0.1668, 0.9807, 0.9075], ["Mg", 0.9101, 0.6358, 0.3996], ["O", 0.8077, 0.6668, 0.7046], ["O", 0.7975, 0.3322, 0.3037], ["Hf", 0.5077, 0.995, 0.6157], ["Mg", 0.418, 0.2345, 0.4758], ["O", 0.6061, 0.0932, 0.7546], ["Hf", 0.1514, 0.3741, 0.5002], ["O", 0.5836, 0.1377, 0.5066], ["O", 0.909, 0.9383, 0.6423], ["Hf", 0.4401, 0.7804, 0.3418], ["O", 0.3297, 0.681, 0.6499], ["O", 0.8202, 0.2077, 0.7522], ["O", 0.4093, 0.5834, 0.1282], ["O", 0.6308, 0.4867, 0.9859], ["Hf", 0.9495, 0.6768, 0.0723], ["Hf", 0.6704, 0.3272, 0.13], ["Hf", 0.1344, 0.8424, 0.2655], ["O", 0.5735, 0.7104, 0.9247], ["Hf", 0.2996, 0.9454, 0.0392], ["O", 0.1385, 0.7104, 0.1232], ["O", 0.637, 0.4954, 0.2278], ["Mg", 0.4716, 0.2049, 0.9243], ["Hf", 0.1469, 0.148, 0.29], ["O", 0.1079, 0.0724, 0.6983], ["O", 0.0341, 0.7706, 0.4195], ["O", 0.4807, 0.3167, 0.0706], ["O", 0.9944, 0.3057, 0.5448], ["O", 0.7186, 0.3228, 0.5171], ["Mg", 0.9547, 0.1533, 0.6344], ["O", 0.2277, 0.3904, 0.6883], ["O", 0.1101, 0.5657, 0.9135], ["Hf", 0.3849, 0.4954, 0.6628], ["O", 0.5565, 0.6008, 0.7], ["O", 0.3702, 0.9188, 0.7256], ["O", 0.9494, 0.561, 0.2265], ["O", 0.2531, 0.4263, 0.0343], ["O", 0.8624, 0.5581, 0.921], ["O", 0.4118, 0.0423, 0.942], ["Mg", 0.8669, 0.4263, 0.5859], ["Hf", 0.9824, 0.6241, 0.7788], ["Hf", 0.1601, 0.3764, 0.866], ["Hf", 0.7435, 0.071, 0.8823], ["O", 0.9208, 0.0245, 0.9007], ["O", 0.5915, 0.8341, 0.6802], ["O", 0.9723, 0.7712, 0.9031], ["Mg", 0.0427, 0.1005, 0.0196], ["O", 0.4956, 0.3415, 0.7965], ["Hf", 0.5914, 0.6334, 0.1069], ["Hf", 0.0249, 0.9173, 0.7857], ["O", 0.0834, 0.9929, 0.3766], ["O", 0.8498, 0.3691, 0.0698], ["O", 0.4865, 0.9046, 0.4549], ["O", 0.1453, 0.9974, 0.1462], ["O", 0.7903, 0.7858, 0.4472], ["O", 0.5014, 0.3856, 0.5627], ["O", 0.9851, 0.4343, 0.7591], ["Hf", 0.9133, 0.9303, 0.4555], ["Hf", 0.8613, 0.3511, 0.8808], ["O", 0.7056, 0.9697, 0.0289], ["O", 0.7331, 0.4229, 0.7494], ["O", 0.7666, 0.7055, 0.0954], ["Hf", 0.262, 0.6223, 0.0137], ["O", 0.0053, 0.1945, 0.1807], ["O", 0.2603, 0.7493, 0.3865], ["O", 0.0319, 0.5493, 0.5281], ["O", 0.2961, 0.1817, 0.1892], ["Hf", 0.6275, 0.2757, 0.6788], ["Mg", 0.4584, 0.4424, 0.9422], ["O", 0.2808, 0.2346, 0.8764], ["O", 0.639, 0.1782, 0.225], ["O", 0.9404, 0.8322, 0.186], ["O", 0.5411, 0.6367, 0.4382], ["O", 0.0893, 0.7538, 0.6903], ["Hf", 0.6127, 0.4568, 0.4131], ["O", 0.333, 0.8676, 0.208], ["Hf", 0.4395, 0.7519, 0.7858], ["O", 0.8775, 0.111, 0.4801], ["Hf", 0.1726, 0.6767, 0.5337], ["O", 0.7779, 0.9886, 0.3214], ["O", 0.3852, 0.1378, 0.6345], ["O", 0.1338, 0.3644, 0.2985], ["O", 0.4599, 0.3572, 0.3336], ["O", 0.2781, 0.5177, 0.4994], ["Hf", 0.9541, 0.3722, 0.222], ["Hf", 0.7501, 0.8802, 0.1757], ["Hf", 0.7287, 0.167, 0.3874], ["Hf", 0.3435, 0.3533, 0.1909], ["O", 0.6974, 0.2307, 0.9585], ["Hf", 0.2745, 0.0818, 0.7732], ["O", 0.3626, 0.5626, 0.8512], ["O", 0.765, 0.5499, 0.4841], ["O", 0.2385, 0.2177, 0.4459], ["O", 0.0263, 0.2662, 0.9257], ["Hf", 0.6764, 0.7061, 0.5635], ["O", 0.5823, 0.7918, 0.2156], ["Hf", 0.6909, 0.5898, 0.8364], ["O", 0.3295, 0.7848, 0.946]]}, "structure_after_r2scan": {"lattice_angstrom": [[10.79, 0.139, -0.163], [0.139, 11.043, -0.212], [-0.163, -0.212, 10.486]], "sites_fractional": [["O", 0.1663, 0.9885, 0.9119], ["Mg", 0.9071, 0.6394, 0.4136], ["O", 0.8086, 0.665, 0.7048], ["O", 0.7712, 0.3362, 0.3036], ["Hf", 0.5126, 0.9875, 0.6145], ["Mg", 0.4165, 0.2294, 0.4759], ["O", 0.5955, 0.0999, 0.7581], ["Hf", 0.1541, 0.3913, 0.4888], ["O", 0.587, 0.1307, 0.5052], ["O", 0.8952, 0.946, 0.6561], ["Hf", 0.4375, 0.7654, 0.3265], ["O", 0.3333, 0.6822, 0.6549], ["O", 0.8145, 0.207, 0.7508], ["O", 0.4102, 0.6351, 0.1557], ["O", 0.628, 0.4882, 0.9797], ["Hf", 0.9524, 0.669, 0.0758], ["Hf", 0.6665, 0.3183, 0.1293], ["Hf", 0.1322, 0.8431, 0.269], ["O", 0.5797, 0.7125, 0.9311], ["Hf", 0.2998, 0.9659, 0.0519], ["O", 0.139, 0.7036, 0.1288], ["O", 0.6181, 0.489, 0.2211], ["Mg", 0.473, 0.1989, 0.9056], ["Hf", 0.1384, 0.1364, 0.2969], ["O", 0.1042, 0.0574, 0.6925], ["O", 0.0347, 0.7728, 0.4259], ["O", 0.4795, 0.3045, 0.0629], ["O", 0.9765, 0.3647, 0.444], ["O", 0.7208, 0.3172, 0.5204], ["Mg", 0.9431, 0.1277, 0.6552], ["O", 0.2304, 0.4009, 0.6805], ["O", 0.1212, 0.5657, 0.9014], ["Hf", 0.3915, 0.5001, 0.6617], ["O", 0.5594, 0.6071, 0.6938], ["O", 0.3719, 0.9149, 0.7163], ["O", 0.9521, 0.56, 0.2372], ["O", 0.2766, 0.4372, 0.0288], ["O", 0.874, 0.5507, 0.92], ["O", 0.4075, 0.0441, 0.9374], ["Mg", 0.8596, 0.425, 0.5815], ["Hf", 0.9868, 0.6198, 0.7649], ["Hf", 0.1614, 0.3777, 0.8602], ["Hf", 0.7424, 0.0657, 0.8813], ["O", 0.9223, 0.0343, 0.9082], ["O", 0.6004, 0.8396, 0.7031], ["O", 0.9689, 0.7677, 0.9066], ["Mg", 0.0406, 0.1134, 0.0253], ["O", 0.4902, 0.3426, 0.7875], ["Hf", 0.5962, 0.6328, 0.1093], ["Hf", 0.0239, 0.9108, 0.8006], ["O", 0.0842, 0.9906, 0.3885], ["O", 0.8459, 0.3699, 0.0801], ["O", 0.5251, 0.8603, 0.4684], ["O", 0.1293, 0.9933, 0.1502], ["O", 0.7935, 0.7845, 0.4568], ["O", 0.5012, 0.3846, 0.5563], ["O", 0.9835, 0.4182, 0.7459], ["Hf", 0.9126, 0.9287, 0.4624], ["Hf", 0.8609, 0.3515, 0.8874], ["O", 0.7061, 0.9614, 0.0199], ["O", 0.7311, 0.4226, 0.7506], ["O", 0.7696, 0.6988, 0.1015], ["Hf", 0.2713, 0.6328, 0.0141], ["O", 0.9952, 0.1966, 0.1972], ["O", 0.2637, 0.7584, 0.3935], ["O", 0.0353, 0.5682, 0.5635], ["O", 0.2845, 0.1575, 0.1743], ["Hf", 0.6301, 0.2745, 0.6787], ["Mg", 0.457, 0.4347, 0.9428], ["O", 0.2789, 0.2342, 0.8607], ["O", 0.6511, 0.1618, 0.2116], ["O", 0.94, 0.8287, 0.1915], ["O", 0.5334, 0.6244, 0.4282], ["O", 0.0948, 0.7619, 0.7008], ["Hf", 0.6146, 0.4504, 0.4083], ["O", 0.3288, 0.8844, 0.2214], ["Hf", 0.4447, 0.7597, 0.7951], ["O", 0.8918, 0.1184, 0.4807], ["Hf", 0.1779, 0.6875, 0.5398], ["O", 0.7774, 0.9829, 0.3307], ["O", 0.378, 0.1208, 0.6194], ["O", 0.1559, 0.371, 0.2746], ["O", 0.457, 0.3355, 0.3244], ["O", 0.2745, 0.5249, 0.4877], ["Hf", 0.9505, 0.3765, 0.248], ["Hf", 0.7494, 0.8776, 0.174], ["Hf", 0.7313, 0.1646, 0.3855], ["Hf", 0.3322, 0.3292, 0.1851], ["O", 0.7021, 0.228, 0.9549], ["Hf", 0.2726, 0.0726, 0.7657], ["O", 0.3789, 0.5719, 0.8563], ["O", 0.7588, 0.5506, 0.4827], ["O", 0.2301, 0.2267, 0.4481], ["O", 0.0326, 0.2752, 0.9341], ["Hf", 0.659, 0.7164, 0.5542], ["O", 0.5883, 0.7981, 0.2164], ["Hf", 0.6959, 0.5921, 0.8344], ["O", 0.3282, 0.7964, 0.9533]]}, "run_times": ["r²SCAN and HSE06 on the channel's crystal in our DFT code (8 atoms): 26 s on 16 vCPUs (Intel Xeon).", "melt, quench and vibrations of the glass with PET-MAD, 6 runs (98 atoms): 1,162 to 2,651 s each on 4 vCPUs (AMD EPYC, Intel Xeon).", "r²SCAN relaxation of the glass in our DFT code, 6 runs (98 atoms): 187 to 298 s each on 16 vCPUs (AMD EPYC).", "levels of the glass in our DFT code, once with HSE06 and twice with dielectric-dependent PBE0, 6 runs (98 atoms): 358 to 426 s each on 16 vCPUs (AMD EPYC).", "melt and quench of the insulator on the channel with PET-MAD, 10 runs (216 atoms): 717 to 1,215 s each on 16 vCPUs (AMD EPYC, Intel Xeon).", "r²SCAN relaxation of the stack in our DFT code, 10 runs (216 atoms): 126 to 201 s each on 16 vCPUs (AMD EPYC, Intel Xeon)."]}